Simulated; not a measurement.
{"material": "amorphous SiO₂/largely crystalline HfO₂ with an oxide layer of 75% Ca and 25% W", "family": "dipole layers between amorphous silica and largely crystalline hafnia", "design": {"dopant": "W", "codopant": "Ca", "share": 75}, "added_cations_1e14_per_cm2": {"Ca": 5.44, "W": 1.81}, "method": "Learned potentials made this structure. NEP89 quenched the two films, and PET-MAD relaxed them, and then, with every mass set to 25 u, melted the middle of the stack at 5000 K, held it at 3200 K for 4.5 ps, cooled it to 1400 K in 9 ps and then to 100 K, and relaxed it. r²SCAN at 500 eV (PAW, Γ point, dipole correction) then relaxed it for up to 12 steps, towards 0.12 eV/Å. Atoms tagged 0 stayed where the potentials put them, and those tagged 2 moved as one body. The undoped stacks' and crystalline oxides' values were calculated beforehand in the DFT code, with the same PAW files. A threshold shift is the vacuum step of a blank, which is the same stack with a layer of HfO₂, less this stack's.", "check_against_measurements": "This method missed its check: for six elements, differences between mean shifts were 0.32 V off, where 0.25 was allowed and predicting no change gives 0.44. That supports a large change's direction, and not its size. The other quantities are unchecked. No measured shift was compared for Ca. No measured shift was compared for W.", "limits": "There is no silicon channel, gate metal or fixed charge, and the layer was put at the interface by hand. The potentials have no explicit long-range electrostatics. PET-MAD's energies favour large dipoles more than r²SCAN's do, so it probably exaggerates differences between layers. The slab's free faces can set its gap. The melt's height is fixed by an assumed volume for each oxide, which the added thickness mostly repeats.", "note": "This is one small glass. Its step scatters from glass to glass by 0.6 to 1.2 V, depending on the layer, so only the mean of many is a prediction. A state's shares are as the DFT code divides it among the atoms, and another division would give other shares.", "zero_of_the_shifts": "The blank only adds HfO₂ to HfO₂, which should shift nothing, yet its vacuum step lies 0.26 ± 0.05 V from that of the stack with no layer, for an unknown cause. So the zero of these shifts is unsure by about that much, and those from the blank were mostly more negative than the measured ones.", "threshold_shift_of_all_cells_V": {"mean": -0.67, "standard_error": 0.084, "cells": 128, "mean_from_the_stack_with_no_layer": -0.406}, "r2SCAN": {"vacuum_step_hafnia_less_silica_eV": -1.379, "slab_gap_eV": 2.801, "highest_filled_state_shares": {"O": 0.93, "Si": 0.0, "Hf": 0.06, "Ca": 0.01, "W": 0.0}, "lowest_empty_state_shares": {"O": 0.39, "Si": 0.0, "Hf": 0.03, "Ca": 0.01, "W": 0.57}, "threshold_shift_V": -0.445, "largest_force_left_eV_per_angstrom": 0.103, "dopants": {"Ca": {"effective_coordination_number": 4.51, "oxygen_bond_angstrom": 2.347, "share_of_its_oxygens_on_Si": 0.24, "share_of_its_oxygens_on_Hf": 0.68}, "W": {"effective_coordination_number": 4.21, "oxygen_bond_angstrom": 1.815, "share_of_its_oxygens_on_Si": 0.0, "share_of_its_oxygens_on_Hf": 0.5}}, "Si_O_Si_bridges": 46, "oxygens_on_one_Si": 4, "O_O_bonds": 0}, "structure_from_the_learned_potentials": {"cell_angstrom": [10.5, 10.5, 29.0], "elements": "O Si O O O O O O Si Si O O O Si O O O Si O O Si O O O Si Si O Si Si Si Si O O O O O O Si Si O Si O Si O O O O O Si Si O O O Si O O O Si O O Si O Si O O Si Si O O O O O Hf O O O Hf O O O O O O O O O Hf O Hf O O O O O O O Hf O O O O O Hf O Hf O O O Hf O Hf Hf Hf O O O Hf O Hf Hf O O O Hf Hf O Hf O Hf O O Hf O O O Hf O Hf Hf Hf O Hf O O Ca Ca O Ca O O W O Ca O O O O O O Ca O O Ca W", "tags": "11000011000111110101000110110001100010001001010111000100100101010110100021211122221122221212212211122111121222221212111121122122212211111212211111111111111111111111", "positions_angstrom": [[0.666, 4.094, 11.917], [0.69, 1.258, 9.189], [7.84, 9.416, 5.611], [8.157, 5.403, 7.4], [1.144, 0.239, 5.858], [3.814, 4.537, 5.598], [6.946, 8.821, 10.067], [6.638, 0.912, 9.71], [5.002, 1.686, 6.133], [2.759, 5.348, 6.561], [5.724, 2.92, 5.388], [9.292, 2.503, 15.344], [4.515, 9.799, 9.934], [4.228, 9.183, 11.413], [6.577, 7.007, 11.997], [4.087, 7.545, 11.324], [7.448, 3.324, 8.909], [9.874, 3.604, 10.959], [1.737, 1.59, 7.98], [0.396, 9.577, 12.29], [8.158, 5.497, 5.773], [0.932, 2.723, 5.66], [3.029, 6.828, 5.98], [9.368, 4.742, 9.857], [9.87, 8.445, 11.736], [9.995, 9.21, 8.663], [9.864, 8.529, 10.119], [1.77, 3.056, 12.557], [6.322, 9.556, 6.177], [4.019, 7.942, 6.595], [8.679, 4.283, 8.451], [5.451, 5.8, 9.875], [10.034, 7.04, 12.434], [1.177, 5.092, 6.46], [6.14, 9.698, 7.795], [0.122, 8.522, 5.615], [8.727, 3.057, 11.888], [4.744, 5.787, 8.457], [5.435, 4.437, 5.842], [9.903, 0.354, 8.713], [5.192, 6.344, 11.376], [5.652, 0.36, 5.517], [0.051, 3.935, 6.238], [4.8, 5.016, 12.178], [9.838, 3.474, 7.632], [5.277, 3.021, 10.303], [8.956, 8.503, 7.651], [1.542, 0.343, 10.236], [1.556, 0.096, 11.823], [6.172, 2.35, 9.103], [4.578, 7.365, 8.032], [5.369, 8.294, 5.763], [9.338, 4.465, 5.284], [6.906, 8.589, 11.655], [8.583, 6.984, 5.373], [2.973, 9.179, 6.504], [0.14, 2.496, 10.023], [1.333, 9.26, 6.462], [5.412, 1.902, 7.679], [3.148, 3.07, 11.722], [9.041, 8.372, 6.029], [3.0, 9.903, 12.147], [1.845, 1.586, 6.36], [8.341, 8.939, 12.294], [5.596, 4.886, 7.404], [4.747, 3.379, 11.818], [6.033, 9.96, 9.344], [3.397, 1.702, 5.951], [1.978, 3.564, 14.076], [3.217, 5.222, 8.144], [0.969, 8.95, 8.018], [6.674, 5.241, 5.143], [6.511, 7.714, 23.43], [10.128, 7.2, 15.247], [10.468, 5.976, 23.804], [7.112, 10.431, 14.29], [8.242, 9.309, 18.537], [9.157, 2.529, 20.185], [2.409, 9.472, 23.851], [5.214, 9.463, 23.8], [2.728, 4.216, 22.027], [0.008, 4.228, 21.84], [4.111, 9.433, 20.165], [9.002, 0.6, 18.219], [2.41, 5.966, 23.845], [7.984, 0.718, 22.039], [6.51, 0.715, 23.427], [7.656, 9.468, 23.857], [10.303, 4.14, 19.519], [0.015, 0.719, 21.843], [4.591, 7.933, 17.981], [10.46, 2.479, 23.794], [2.734, 0.717, 22.036], [9.633, 7.9, 18.003], [5.265, 7.709, 21.842], [7.986, 7.722, 22.046], [2.971, 9.38, 18.361], [0.438, 2.716, 17.845], [4.327, 9.847, 15.292], [5.257, 4.214, 21.834], [2.404, 2.471, 23.846], [1.267, 2.573, 20.033], [5.388, 0.81, 19.732], [9.569, 9.42, 20.157], [2.508, 2.188, 18.416], [0.016, 7.733, 21.851], [6.385, 2.406, 19.183], [7.98, 4.223, 22.034], [3.848, 5.966, 22.317], [7.651, 2.468, 23.845], [9.098, 5.972, 22.33], [1.26, 4.22, 23.424], [9.781, 6.107, 16.87], [5.263, 0.71, 21.839], [1.98, 7.986, 19.346], [5.213, 5.959, 23.796], [5.495, 7.871, 19.785], [0.677, 4.943, 15.954], [0.11, 7.483, 19.734], [6.228, 6.488, 16.994], [5.209, 2.467, 23.793], [5.632, 9.42, 12.246], [0.75, 5.802, 18.598], [1.266, 7.722, 23.434], [1.261, 0.72, 23.428], [4.483, 6.023, 20.068], [3.85, 9.467, 22.322], [7.656, 5.965, 23.855], [9.094, 2.472, 22.32], [4.154, 6.098, 16.114], [10.466, 9.48, 23.815], [3.844, 2.468, 22.316], [4.013, 2.326, 20.213], [7.067, 7.393, 18.601], [6.878, 9.819, 17.018], [0.63, 3.001, 15.834], [5.923, 1.775, 15.9], [6.506, 4.216, 23.422], [10.402, 0.994, 19.669], [9.102, 9.472, 22.334], [2.735, 7.719, 22.039], [5.103, 4.041, 19.52], [3.469, 3.971, 18.361], [9.417, 5.945, 20.308], [8.012, 2.627, 17.473], [1.0, 6.115, 13.879], [1.532, 0.238, 18.675], [7.776, 2.187, 13.599], [1.311, 1.483, 12.63], [2.48, 2.198, 16.364], [6.0, 0.01, 15.626], [3.074, 7.426, 13.964], [8.296, 7.358, 14.17], [4.112, 0.641, 18.162], [5.986, 4.77, 17.875], [9.03, 4.509, 17.998], [5.81, 7.835, 15.308], [7.863, 6.081, 16.026], [2.549, 8.362, 16.56], [4.071, 3.127, 15.107], [6.681, 9.669, 19.804], [5.418, 2.71, 13.114], [2.893, 6.125, 18.133], [3.901, 7.814, 15.437]]}, "structure_after_r2SCAN": {"cell_angstrom": [10.5, 10.5, 29.0], "elements": "O Si O O O O O O Si Si O O O Si O O O Si O O Si O O O Si Si O Si Si Si Si O O O O O O Si Si O Si O Si O O O O O Si Si O O O Si O O O Si O O Si O Si O O Si Si O O O O O Hf O O O Hf O O O O O O O O O Hf O Hf O O O O O O O Hf O O O O O Hf O Hf O O O Hf O Hf Hf Hf O O O Hf O Hf Hf O O O Hf Hf O Hf O Hf O O Hf O O O Hf O Hf Hf Hf O Hf O O Ca Ca O Ca O O W O Ca O O O O O O Ca O O Ca W", "tags": "11000011000111110101000110110001100010001001010111000100100101010110100021211122221122221212212211122111121222221212111121122122212211111212211111111111111111111111", "positions_angstrom": [[0.701, 4.054, 11.924], [0.696, 1.249, 9.19], [7.84, 9.416, 5.611], [8.157, 5.403, 7.4], [1.144, 0.239, 5.858], [3.814, 4.537, 5.598], [6.958, 8.807, 10.064], [6.665, 0.905, 9.7], [5.002, 1.686, 6.133], [2.759, 5.348, 6.561], [5.724, 2.92, 5.388], [9.414, 2.406, 15.277], [4.536, 9.806, 9.936], [4.239, 9.154, 11.396], [6.569, 6.955, 11.977], [4.091, 7.521, 11.273], [7.448, 3.324, 8.909], [9.898, 3.603, 10.956], [1.737, 1.59, 7.98], [0.397, 9.547, 12.279], [8.158, 5.497, 5.773], [0.932, 2.723, 5.66], [3.029, 6.828, 5.98], [9.384, 4.738, 9.855], [9.9, 8.395, 11.713], [9.995, 9.21, 8.663], [9.882, 8.506, 10.102], [1.816, 3.0, 12.524], [6.322, 9.556, 6.177], [4.019, 7.942, 6.595], [8.679, 4.283, 8.451], [5.47, 5.779, 9.86], [10.112, 6.983, 12.38], [1.177, 5.092, 6.46], [6.14, 9.698, 7.795], [0.122, 8.522, 5.615], [8.749, 3.08, 11.895], [4.744, 5.787, 8.457], [5.435, 4.437, 5.842], [9.903, 0.354, 8.713], [5.181, 6.309, 11.357], [5.652, 0.36, 5.517], [0.051, 3.935, 6.238], [4.752, 4.981, 12.139], [9.838, 3.474, 7.632], [5.278, 3.016, 10.262], [8.956, 8.503, 7.651], [1.542, 0.323, 10.229], [1.563, 0.058, 11.813], [6.184, 2.338, 9.089], [4.578, 7.365, 8.032], [5.369, 8.294, 5.763], [9.338, 4.465, 5.284], [6.916, 8.535, 11.646], [8.583, 6.984, 5.373], [2.973, 9.179, 6.504], [0.148, 2.487, 10.024], [1.333, 9.26, 6.462], [5.412, 1.902, 7.679], [3.165, 2.991, 11.648], [9.041, 8.372, 6.029], [3.005, 9.862, 12.131], [1.845, 1.586, 6.36], [8.366, 8.839, 12.268], [5.596, 4.886, 7.404], [4.752, 3.343, 11.776], [6.053, 9.954, 9.346], [3.397, 1.702, 5.951], [2.105, 3.509, 14.027], [3.217, 5.222, 8.144], [0.969, 8.95, 8.018], [6.674, 5.241, 5.143], [6.69, 7.567, 23.346], [10.229, 7.072, 15.176], [10.646, 5.828, 23.719], [7.267, 10.323, 14.209], [8.392, 9.178, 18.46], [9.324, 2.383, 20.095], [2.588, 9.325, 23.766], [5.393, 9.316, 23.716], [2.906, 4.069, 21.942], [0.187, 4.08, 21.756], [4.268, 9.294, 20.072], [9.184, 0.449, 18.141], [2.588, 5.819, 23.76], [8.162, 0.57, 21.955], [6.688, 0.568, 23.342], [7.834, 9.321, 23.772], [10.464, 4.003, 19.43], [0.193, 0.571, 21.759], [4.736, 7.787, 17.897], [10.638, 2.332, 23.71], [2.912, 0.57, 21.951], [9.771, 7.758, 17.927], [5.443, 7.561, 21.757], [8.165, 7.574, 21.961], [3.123, 9.244, 18.28], [0.592, 2.603, 17.756], [4.46, 9.735, 15.176], [5.436, 4.066, 21.75], [2.582, 2.324, 23.761], [1.427, 2.427, 19.938], [5.543, 0.671, 19.64], [9.725, 9.267, 20.076], [2.653, 2.039, 18.315], [0.195, 7.586, 21.766], [6.53, 2.265, 19.085], [8.159, 4.076, 21.949], [4.026, 5.818, 22.233], [7.829, 2.321, 23.761], [9.277, 5.824, 22.245], [1.438, 4.073, 23.339], [9.904, 5.973, 16.794], [5.442, 0.563, 21.754], [2.131, 7.842, 19.242], [5.391, 5.812, 23.711], [5.646, 7.734, 19.699], [0.815, 4.826, 15.887], [0.263, 7.344, 19.65], [6.365, 6.36, 16.91], [5.387, 2.319, 23.708], [5.643, 9.366, 12.241], [0.901, 5.665, 18.512], [1.444, 7.574, 23.349], [1.439, 0.573, 23.344], [4.636, 5.875, 19.981], [4.028, 9.32, 22.238], [7.834, 5.817, 23.77], [9.272, 2.325, 22.236], [4.329, 5.996, 15.99], [10.644, 9.332, 23.73], [4.023, 2.32, 22.231], [4.172, 2.183, 20.119], [7.21, 7.263, 18.504], [7.032, 9.745, 16.956], [0.76, 2.885, 15.752], [6.066, 1.647, 15.773], [6.684, 4.068, 23.338], [10.566, 0.844, 19.601], [9.281, 9.324, 22.25], [2.913, 7.572, 21.954], [5.243, 3.902, 19.418], [3.616, 3.823, 18.247], [9.58, 5.801, 20.222], [8.189, 2.468, 17.412], [1.1, 6.023, 13.799], [1.692, 0.102, 18.601], [7.838, 2.123, 13.58], [1.323, 1.441, 12.63], [2.599, 2.042, 16.265], [6.145, -0.123, 15.537], [3.225, 7.323, 13.881], [8.381, 7.227, 14.111], [4.273, 0.493, 18.061], [6.106, 4.641, 17.777], [9.172, 4.369, 17.923], [5.987, 7.776, 15.252], [7.988, 5.931, 15.938], [2.701, 8.248, 16.461], [4.198, 3.044, 15.09], [6.837, 9.53, 19.726], [5.456, 2.68, 13.057], [3.038, 5.982, 18.023], [4.058, 7.726, 15.344]]}, "run_times": ["melt and quench of 2 cells with the learned potential PET-MAD, 64 runs (164 atoms): 2,000 to 4,723 s each on 4 vCPUs (AMD EPYC, Intel Xeon).", "r²SCAN relaxation, 128 runs (164 atoms): 108 to 701 s each on 16 vCPUs (AMD EPYC, Intel Xeon).", "HSE06 single point, 4 runs (164 atoms): 412 to 460 s each on 16 vCPUs (AMD EPYC)."]}